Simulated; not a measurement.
{"formula": "MgAl2SiN4", "space_group": "I-42m", "property": "point defect", "of": {"defect": "Si on Al's site"}, "method": {"name": "HSE06 supercell at one k-point, with the atoms held where r²SCAN left them after a search in PBEsol, and corrected for its size", "program": "VASP 6.6.1, with our DFT code for the band gap and the permittivities, and pydefect 0.10.1 for the correction"}, "notes": ["Charges from +1 to −1 were calculated, in a supercell of 80 atoms whose images lie 9.5 Å apart. There, at one mean-value k-point, away from Γ, VASP relaxed ten defect structures with PBEsol, and then, with r²SCAN, the best at each charge that the defect held. A relaxation stops, often at its first step in the second functional, once it is predicted to gain under 4 meV more in the first or 8 meV in the second, and that gain is counted. One that runs out of steps may have up to 50 meV left. The size correction (after Kumagai and Oba) uses a static permittivity of 7.8 to 8.6 by axis.", "Only the nearest neighbours are listed, so longer bonds may be left out.", "The remaining notes are on the crystal's structure and ground state.", "The gap in r²SCAN is typically 20 to 30% too narrow, by our tests."], "caution": "Some of these results are doubtful; see the notes after them.", "structure": {"cell": {"a": 4.466, "c": 8.417}, "sites": [["Mg", "2a", 0, 0, 0], ["Al", "4d", 0, 0.5, 0.25], ["Si", "2b", 0, 0, 0.5], ["N", "8i", 0.2211, 0.2211, 0.3737]], "relaxed_in": "r²SCAN", "starting_structure": "a calculated one from the Alexandria database"}, "values": {"host_band_gap_eV": 4.48, "stable_charges": [1, 0], "transition_levels": [{"charges": "+1/0", "above_valence_band_eV": 4.4, "below_conduction_band_eV": 0.08, "kind": "shallow donor"}]}, "ground_state": {"method": "r²SCAN", "program": "our DFT code", "energy_above_hull_meV_per_atom": 43, "magnetic_order": "none"}, "notes_on_the_results": {"notes": ["VASP then ran HSE06 on two of the defect's structures and on the perfect cell, with the atoms held. Those are the states that were stable in r²SCAN or might become so, and the hybrid hasn't tested any other charge. The valence-band top is the perfect cell's highest level, moved by r²SCAN's step from its k-point to the true top, and the gap of 4.5 eV is HSE06's by our DFT code.", "As the Fermi level rises through the gap, the defect's charge goes from +1 to 0. (+1/0) is shallow: no deeper state of its electron was found, and a hydrogen-like model with a calculated band mass of 0.4 free-electron masses binds it by roughly 0.083 eV. No negative state was found to be stable in the gap.", "Counting from the valence-band top, the study from r²SCAN's energies, in the same gap, has (+1/0) shallow, about 0.083 eV from the conduction-band bottom by a hydrogen-like model.", "At a charge of +1, it has 4 N at 1.78 Å, where Al had 4 N at 1.90 Å.", "In HSE06 some of the charge is in a band at a charge of 0, so that state is left out.", "At a charge of −1 the extra electrons spread widely from each of the search's usual starting structures that settled in PBEsol, whose conduction band lies too low. So three distorted starting structures were relaxed again at a k-point where that band lies 0.84 eV higher. The lowest structure that kept those electrons localised was relaxed in r²SCAN at the usual k-point, and kept them there too.", "These further numbers aren't settled. A state at a charge of 0 isn't counted, since some of the charge is in a band. If it is counted, then by HSE06's own states, at +1 and 0, (+1/0) lies 0.16 eV inside the conduction band. The energy of so spread an electron depends on the cell. At its one k-point, the perfect crystal's lowest empty level lies 0.63 eV above the conduction-band bottom, and the electron gains up to 0.16 eV by exchange with itself.", "A shallow level's depth isn't the hybrid's own, since the model takes its mass and permittivity from the study in r²SCAN. HSE06 often makes so wide a gap too narrow, by a few tenths of an eV or, in the widest, by over 2 eV, so levels may lie further from one edge or both than is given, and one just inside the true gap may be missed."], "on_the_method": {"known_error": "This sort of defect wasn't checked systematically, but donors' levels deeper than 0.1 eV were 0.3 eV from measured ones on average, and anion vacancies' 0.5 eV."}}, "run_times": {"this_property": ["Our DFT code, r²SCAN single point (8 atoms, 5×5×5 k-mesh): 6 s on 4 vCPUs (AMD EPYC).", "Our DFT code, HSE06 single point with band energies (8 atoms, 75 k-points, bands at 4 k-points): 20 s on 16 vCPUs (AMD EPYC).", "Our DFT code, r²SCAN single point with band energies (8 atoms, 245 k-points, bands at 4 k-points): 7 s on 4 vCPUs (AMD EPYC).", "Our DFT code, r²SCAN DFPT Γ-point phonons, permittivity and Born charges with their ground state (8 atoms, 5×5×5 k-mesh, further k-points of its own for the field's response): 16 s on 4 vCPUs (Intel Xeon 6975P-C).", "pydefect, finite-size charge corrections, 11 runs: 2 to 3 s each on 4 vCPUs (AMD EPYC), summing to 23 s.", "Its runs, timed or not, include those on the perfect crystal, and the semilocal search for the defect's structures."]}}